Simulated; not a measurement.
{"formula": "MnAuZn2", "space_group": "Fm-3m", "property": "Bader charges", "method": {"name": "r²SCAN, with Bader's analysis of the density", "program": "our DFT code", "known_error": "In our tests on over 100 crystals, our DFT code's and VASP's mean charges of an element differed by 0.01 e in the median, and by about 0.3 e at most, in perchlorates, where our DFT code's match a calculation with all the electrons."}, "notes": ["A Bader charge is not an oxidation state: in a salt it's usually smaller, and in an alloy it also counts how the atoms share the space.", "Our own script averages the atoms' charges, and gives any maximum of the density on a bond between two like atoms of a non-metal or metalloid to those atoms.", "Electrons between the atoms, as in an electride, count as an atom's unless the density has a maximum there.", "The values leave out spin–orbit coupling.", "The remaining notes are on the crystal's structure and ground state.", "r²SCAN can give a metal moments that are too large, or that the real one lacks, and can choose the wrong order."], "structure": {"cell": {"a": 6.2}, "sites": [["Mn", "4a", 0, 0, 0], ["Au", "4b", 0.5, 0.5, 0.5], ["Zn", "8c", 0.25, 0.25, 0.25]], "relaxed_in": "r²SCAN", "starting_structure": "a calculated one from the Open Quantum Materials Database"}, "values": {"mean_charges_e": {"Mn": 0.69, "Au": -1.1, "Zn": 0.21}, "mean_basin_volumes_Å3": {"Mn": 12.4, "Au": 21.4, "Zn": 12.9}}, "ground_state": {"method": "r²SCAN", "program": "our DFT code", "energy_above_hull_meV_per_atom": 36, "magnetic_order": "ferromagnetic"}, "run_times": {"this_property": ["Our DFT code, r²SCAN single point with Bader charges (4 atoms, 15×15×15 k-mesh, spin-polarised): 33 s on 4 vCPUs (AMD EPYC)."]}}